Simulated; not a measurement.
{"formula": "Er2OBr3", "space_group": "C2/m", "property": "Bader charges", "method": {"name": "r²SCAN+rVV10, with Bader's analysis of the density", "program": "our DFT code", "known_error": "In our tests on ten compounds of lanthanides with 4f in the core, our DFT code's charge on the lanthanide was 0.03 to 0.08 e higher than VASP's, and no other element's differed by more."}, "notes": ["Sites are numbered by element in the order of the structure's list, and are given only where an element's atoms differ by 0.05 e or more.", "A Bader charge is not an oxidation state: in a salt it's usually smaller, and in an alloy it also counts how the atoms share the space.", "Our own script averages the atoms' charges, and gives any maximum of the density on a bond between two like atoms of a non-metal or metalloid to those atoms.", "The remaining notes are on the crystal's structure and ground state.", "Er is calculated as trivalent, with its 4f electrons held in the core, so their moment and levels are left out. Its PAW file is pslibrary's, regenerated with an added f projector that was set by agreement with VASP.", "The gap of a halide in r²SCAN+rVV10 is typically 25 to 35% too narrow, by our tests."], "values": {"mean_charges_e": {"Er": 1.88, "O": -1.46, "Br": -0.72}, "charges_of_unlike_sites_e": {"Er1": 1.77, "Er2": 2.0}, "mean_basin_volumes_Å3": {"Er": 15.3, "O": 13.0, "Br": 33.7}, "electrons_outside_the_atoms_per_formula_unit": 0.14}, "structure": {"cell": {"a": 16.65, "b": 3.858, "c": 10.706, "beta": 121.58}, "sites": [["Er", "4i", 0.0756, 0, 0.4557], ["Er", "4i", 0.3695, 0, 0.2208], ["O", "4i", 0.081, 0, 0.6682], ["Br", "4i", 0.1643, 0, 0.0135], ["Br", "4i", 0.2765, 0, 0.3842], ["Br", "4i", 0.455, 0, 0.7667]], "relaxed_in": "r²SCAN+rVV10", "starting_structure": "a calculated one from the Alexandria database"}, "ground_state": {"method": "r²SCAN+rVV10", "program": "our DFT code", "energy_above_hull_meV_per_atom": 13, "magnetic_order_without_4f_moments": "none"}, "notes_on_the_results": {"notes": ["The density has maxima away from the nuclei, whose 0.14 electrons per formula unit belong to no atom."]}, "run_times": {"this_property": ["Our DFT code, r²SCAN+rVV10 single point with Bader charges (12 atoms, 144 k-points): 18 s on 16 vCPUs (Intel Xeon)."]}}